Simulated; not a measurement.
{"formula": "MgSn2O5", "space_group": "Cmcm", "property": "Seebeck coefficient against doping and temperature", "of": {"carriers": "holes"}, "method": {"name": "Boltzmann equation at a constant relaxation time, on HSE06's bands with spin–orbit coupling, as our own script fitted them to its levels and r²SCAN's", "program": "The DFT code and BoltzTraP2 26.3.1", "known_error": "In our only tests with gaps over 1 eV in r²SCAN, on three oxides and TiCoSb, whose gaps reach 2.2 eV, it fell short of all 14 measured coefficients, typically by a third."}, "notes": ["BoltzTraP2 interpolated the bands from 360 k-points that symmetry leaves distinct, and misses further points near the edges by about 2 meV.", "Each mass is that of one parabolic band with as many holes and the same conductivity or Seebeck coefficient.", "While one sign of carrier conducts, the coefficient depends on how the relaxation time changes with energy, and not on its length. The second set of values has scattering in proportion to the density of states, which in doped crystals missed measurements by more, nearly always falling short, and sometimes had the wrong sign.", "Doping only moves the Fermi level in the static crystal's bands, which is crude at 10²¹ per cm³. Phonon drag and polarons are left out, and whether the crystal can be so doped or so heated isn't calculated.", "The remaining notes are on the crystal's structure and ground state.", "The gap in r²SCAN is typically 20 to 30% too narrow, by our tests."], "caution": "Some of these results are doubtful; see the notes after them.", "values": {"net_doping_per_cm3": [1e+18, 1e+19, 1e+20, 1e+21], "seebeck_coefficient_microvolt_per_K": {"300 K": [676, 478, 282, 111], "600 K": [755, 556, 359, 167], "900 K": [795, 597, 399, 203]}, "seebeck_coefficient_with_scattering_by_density_of_states_microvolt_per_K": {"300 K": [619, 421, 229, 69], "600 K": [710, 512, 315, 131], "900 K": [756, 558, 360, 166]}, "seebeck_coefficient_by_axis_microvolt_per_K": {"a": {"300 K": [627, 429, 231, 42], "600 K": [712, 514, 317, 143], "900 K": [811, 613, 417, 244]}, "b": {"300 K": [660, 462, 267, 88], "600 K": [747, 549, 352, 170], "900 K": [844, 646, 450, 270]}, "c": {"300 K": [682, 484, 288, 116], "600 K": [758, 560, 362, 168], "900 K": [792, 594, 396, 198]}}, "conductivity_over_relaxation_time_1e18_per_ohm_m_s": {"300 K": [0.018, 0.18, 1.7, 15], "600 K": [0.014, 0.14, 1.4, 12], "900 K": [0.011, 0.11, 1.1, 9.7]}, "conductivity_over_relaxation_time_by_axis_1e18_per_ohm_m_s": {"a": {"300 K": [0.0052, 0.051, 0.48, 2.6], "600 K": [0.0026, 0.026, 0.25, 1.8], "900 K": [0.0019, 0.019, 0.19, 1.6]}, "b": {"300 K": [0.0019, 0.019, 0.18, 1.4], "600 K": [0.0013, 0.013, 0.13, 1.1], "900 K": [0.0011, 0.011, 0.11, 0.99]}, "c": {"300 K": [0.046, 0.46, 4.5, 41], "600 K": [0.038, 0.38, 3.7, 34], "900 K": [0.029, 0.29, 2.9, 26]}}, "fermi_level_below_the_valence_band_top_eV": {"300 K": [-0.14, -0.08, -0.02, 0.07], "600 K": [-0.34, -0.22, -0.1, 0.04], "900 K": [-0.56, -0.39, -0.21, -0.01]}, "conductivity_mass_in_electron_masses": {"300 K": [1.6, 1.6, 1.6, 1.9], "600 K": [2.0, 2.0, 2.1, 2.3], "900 K": [2.6, 2.6, 2.7, 2.9]}, "seebeck_mass_in_electron_masses": {"300 K": [4.1, 4.1, 4.1, 4.1], "600 K": [3.8, 3.8, 3.8, 3.6], "900 K": [3.5, 3.5, 3.4, 3.3]}, "highest_power_factor_over_relaxation_time_1e10_W_per_m_K2_s": {"300 K": 20, "600 K": 35, "900 K": 40}, "doping_at_that_power_factor_per_cm3": {"300 K": 5e+20, "600 K": 9e+20, "900 K": 1e+21}, "seebeck_coefficient_at_that_power_factor_microvolt_per_K": {"300 K": 154, "600 K": 179, "900 K": 203}, "gap_of_these_bands_eV": 3.6}, "structure": {"cell": {"a": 3.941, "b": 10.319, "c": 10.214}, "sites": [["Mg", "4c", 0, 0.1877, 0.25], ["Sn", "8f", 0, 0.1356, 0.5666], ["O", "4c", 0, 0.7745, 0.25], ["O", "8f", 0, 0.0516, 0.1151], ["O", "8f", 0, 0.3059, 0.0642]], "relaxed_in": "r²SCAN", "starting_structure": "a calculated one from the Materials Project"}, "ground_state": {"method": "r²SCAN", "program": "dft", "energy_above_hull_meV_per_atom": 57, "magnetic_order": "none"}, "notes_on_the_results": {"notes": ["The bands are r²SCAN's, corrected by a fit to HSE06's own levels at 53 k-points. Near the edges the fit misses a point that is left out of it by about 12 meV, on average.", "The bands have a gap of 3.60 eV, against a gap of 2.63 eV in r²SCAN with spin–orbit coupling.", "Within 0.3 eV of their top, the valence bands have maxima at a point near k = (0.42, 0.96, 0) (2 valleys) and at a point near k = (0.49, 0.01, 0.5) (2 valleys, 0.26 eV lower). Here k is in the reciprocal axes of the conventional cell. Near the valence band's top the fit misses one of HSE06's own levels by 45 meV, so a valley there may be only the fit's, and the holes' masses and coefficients may be well off. Valleys with a barrier of under 15 meV between them count as one.", "The values without an axis are for grains of all orientations side by side. It can conduct under 5% as well along b as it does at best, so the coefficient there is of little use.", "The highest power factor is sought among the dopings of 10¹⁷ to 10²¹ per cm³ that give the coefficient the carriers' own sign, and leave the Fermi level within 0.5 eV of the gap. At 900 K it is still rising at one of those limits."]}, "run_times": {"this_property": ["r²SCAN+SOC single point with band energies, 7 runs (16 atoms, 48 k-points): from 11 s (bands at 11 k-points) to 37 s (bands at 97 k-points) on 16 vCPUs (AMD EPYC), summing to 2.6 min.", "Gaussian-process model of a hybrid's correction to the bands, 4 runs: 2 to 4 s each on 4 vCPUs (AMD EPYC), summing to 11 s.", "HSE06+SOC single point with band energies, 3 runs (16 atoms, 24 k-points, light settings): from 76 s (bands at 12 k-points) to 1.8 min (bands at 18 k-points) on 16 vCPUs (AMD EPYC), summing to 4.7 min.", "BoltzTraP2, band interpolation and Boltzmann transport (16 atoms, 14 bands, 360 irreducible k-points): 5 s on 4 vCPUs (AMD EPYC).", "BoltzTraP2, band interpolation and search for valleys (16 atoms, 14 bands, 360 irreducible k-points): 2 s on 4 vCPUs (AMD EPYC).", "Together these used 2.0 vCPU-hours."]}}